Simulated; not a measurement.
{"formula": "YMgCuZn", "space_group": "F-43m", "property": "Bader charges", "method": {"name": "r²SCAN, with Bader's analysis of the density", "program": "our DFT code", "known_error": "In our tests on over 100 crystals, our DFT code's and VASP's mean charges of an element differed by 0.01 e in the median, and by about 0.3 e at most, in perchlorates, where our DFT code's match a calculation with all the electrons."}, "notes": ["A Bader charge is not an oxidation state: in a salt it's usually smaller, and in an alloy it also counts how the atoms share the space.", "Our own script averages the atoms' charges, and gives any maximum of the density on a bond between two like atoms of a non-metal or metalloid to those atoms.", "Electrons between the atoms, as in an electride, count as an atom's unless the density has a maximum there."], "values": {"mean_charges_e": {"Y": 1.49, "Mg": 1.5, "Cu": -1.53, "Zn": -1.46}, "mean_basin_volumes_Å3": {"Y": 16.1, "Mg": 6.7, "Cu": 25.7, "Zn": 26.6}}, "structure": {"cell": {"a": 6.698}, "sites": [["Y", "4a", 0, 0, 0], ["Mg", "4b", 0.5, 0.5, 0.5], ["Cu", "4c", 0.25, 0.25, 0.25], ["Zn", "4d", 0.75, 0.75, 0.75]], "relaxed_in": "r²SCAN", "starting_structure": "a calculated one from the Alexandria database"}, "ground_state": {"method": "r²SCAN", "program": "our DFT code", "energy_above_hull_meV_per_atom": 22, "magnetic_order": "none"}, "run_times": {"this_property": ["Our DFT code, r²SCAN single point with Bader charges (4 atoms, 14×14×14 k-mesh): 12 s on 4 vCPUs (AMD EPYC)."]}}